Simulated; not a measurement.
{"formula": "RbIn5S8", "space_group": "C2/m", "property": "point defect", "of": {"defect": "N on S's site", "site": ["S", "4i", 0.0837, 0, 0.6313]}, "method": {"name": "HSE06 supercell at one k-point, with the atoms held where r²SCAN left them after a search in PBEsol, and corrected for its size", "program": "VASP 6.6.1, with our DFT code for the band gap and the permittivities, and pydefect 0.10.1 for the correction"}, "notes": ["VASP then ran HSE06 on six of the defect's structures and on the perfect cell, with the atoms held. Those are the states that were stable in r²SCAN or might become so, and the hybrid hasn't tested any other charge. The valence-band top is the perfect cell's highest level, moved by r²SCAN's step from its k-point to the true top, and the gap of 2.3 eV is HSE06's by our DFT code.", "The remaining notes are on the crystal's structure and ground state.", "The gap in r²SCAN is typically 20 to 30% too narrow, by our tests."], "caution": "Some of these results are doubtful; see the notes after them.", "structure": {"cell": {"a": 19.122, "b": 3.883, "c": 9.346, "beta": 103.11}, "sites": [["Rb", "2a", 0, 0, 0], ["In", "2d", 0, 0.5, 0.5], ["In", "4i", 0.1484, 0, 0.4224], ["In", "4i", 0.2111, 0, 0.8389], ["S", "4i", 0.0837, 0, 0.6313], ["S", "4i", 0.2634, 0, 0.3469], ["S", "4i", 0.3345, 0, 0.0209], ["S", "4i", 0.4264, 0, 0.705]], "relaxed_in": "r²SCAN", "starting_structure": "a calculated one from the Materials Project"}, "values": {"host_band_gap_eV": 2.33, "stable_charges": [3, 2, 1, -1], "transition_levels": [{"charges": "+3/+2", "above_valence_band_eV": 0.62, "below_conduction_band_eV": 1.71}, {"charges": "+2/+1", "above_valence_band_eV": 0.74, "below_conduction_band_eV": 1.59}, {"charges": "+1/-1", "above_valence_band_eV": 1.38, "below_conduction_band_eV": 0.95}]}, "ground_state": {"method": "r²SCAN", "program": "our DFT code", "energy_above_hull_meV_per_atom": 0, "magnetic_order": "none"}, "notes_on_the_results": {"notes": ["Charges from +3 to −1 were calculated, in a supercell of 56 atoms whose images lie 11.2 Å apart. There, at one mean-value k-point, away from Γ, VASP relaxed 18 defect structures with PBEsol, and then, with r²SCAN, the best at each charge that the defect held. A relaxation stops, often at its first step in the second functional, once it is predicted to gain under 4 meV more in the first or 8 meV in the second, and that gain is counted. One that runs out of steps may have up to 50 meV left. The size correction (after Kumagai and Oba) uses a static permittivity of 16 to 29 by axis. Of three sites it is on the one that is lowest at a charge of −1, by 0.48 and 0.83 eV in PBEsol. Its other charges were started only there, and on another site its levels may differ. Of the four sites that S has, only three were calculated.", "As the Fermi level rises through the gap, the defect's charge goes from +3 to +2, then +1, then −1. (+3/+2) lies 0.62 eV above the valence-band top and 1.71 eV below the conduction-band bottom. (+2/+1) lies 0.74 eV above the valence-band top and 1.59 eV below the conduction-band bottom. (+1/−1) lies 1.38 eV above the valence-band top and 0.95 eV below the conduction-band bottom. It takes more than one electron at once (negative U), and there the charge 0 lies 0.95 eV higher by a hydrogen-like estimate.", "Counting from the valence-band top, the study from r²SCAN's energies, in the same gap, has (+3/+2) at 0.47 eV; (+2/+1) at 0.76 eV; (+1/−1) at 1.22 eV.", "At a charge of −1, it has 4 In at 2.18 to 2.26 Å, where S had 4 In at 2.54 to 2.75 Å, and lies 0.3 Å off the site. At a charge of +1, it has 1 S at 1.67 Å and 2 In at 2.13 Å, where S had 4 In at 2.54 to 2.75 Å (of which 2 In are now 3.57 to 4.58 Å away), and lies 1.9 Å off the site. At a charge of +2, with one unpaired electron and 58% of the atoms' spin on one N, it has 1 S at 1.64 Å and 2 In at 2.19 Å, where S had 4 In at 2.54 to 2.75 Å (of which 2 In are now 3.89 to 4.74 Å away), and lies 2.1 Å off the site. At a charge of +3, it has 1 S at 1.59 Å and 2 In at 2.17 to 2.20 Å, where S had 4 In at 2.54 to 2.75 Å (of which 2 In are now 3.65 to 4.72 Å away), and lies 2.0 Å off the site, and one S atom has moved 1.4 Å off its site, and two S have formed a bond of 2.23 Å.", "At a charge of +2, HSE06 leaves a force of 0.7 eV/Å, net of any in the perfect cell, on an atom, so that state might gain up to some tenths of an eV by relaxing.", "At a charge of +2 and +3 it has moved so far that it is really an interstitial beside a vacancy. Only the nearest neighbours are listed, so longer bonds may be left out.", "The charge +2 is stable by only 0.06 eV, which is within this method's error, so it may not be stable at all."], "on_the_method": {"known_error": "Only two deep acceptors' levels were checked, which were 0.06 and 0.13 eV deeper than measured."}}, "run_times": {"this_property": ["Our DFT code, r²SCAN single point (14 atoms, 24 k-points): 11 s on 4 vCPUs (Intel Xeon).", "Our DFT code, HSE06 single point with band energies (14 atoms, 36 k-points, bands at 3 k-points): 2.3 min on 16 vCPUs (Intel Xeon).", "Our DFT code, r²SCAN single point with band energies (14 atoms, 60 k-points, bands at 4 k-points): 16 s on 4 vCPUs (Intel Xeon).", "Our DFT code, r²SCAN DFPT Γ-point phonons, permittivity and Born charges with their ground state (14 atoms, 60 k-points, further k-points of its own for the field's response): 54 s on 16 vCPUs (AMD EPYC).", "Our DFT code, r²SCAN DFPT Γ-point phonons with their ground state (14 atoms, 192 k-points): 65 s on 16 vCPUs (AMD EPYC).", "pydefect, finite-size charge corrections, 27 runs: 2 to 3 s each on 4 vCPUs, summing to 57 s.", "Its runs, timed or not, include those on the perfect crystal, and the semilocal search for the defect's structures."]}}